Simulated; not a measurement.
{"formula": "C10H26O6P2Sn", "space_group": "P-1", "property": "infrared spectrum", "method": {"name": "r²SCAN+rVV10, from the harmonic vibrations at Γ and the Born charges, with the response to a field in r²SCAN", "program": "dft", "known_error": "In our tests of r²SCAN on 200 measured infrared and Raman lines of 41 crystals, half of the frequencies were within 1.6% and nine in ten within 7%, soft ones worst, but no intensity was compared with a measurement."}, "notes": ["By symmetry, the optical modes are 66Ag, seen in Raman spectra alone; and 66Au, seen in infrared spectra alone.", "Only a few kinds of bond are examined in naming a mode's motion, so it may also stretch others.", "The lines are at their harmonic, transverse frequencies. Stability away from Γ wasn't calculated. Intensities are areas, averaged over directions and for a mole of the formula as it's written. A relative one has the largest as 100, and is null where symmetry forbids the line. Only the main shares of the kinetic energy are given.", "Harmonic stretches of bonds to H lie several per cent above the real ones.", "The values leave out spin–orbit coupling.", "The remaining notes are on the crystal's structure and ground state.", "The gap in r²SCAN+rVV10 is typically 20 to 30% too narrow, by our tests."], "caution": "Some of these results are doubtful; see the notes after them.", "structure": {"cell": {"a": 5.099, "b": 7.532, "c": 11.158, "alpha": 85.82, "beta": 81.85, "gamma": 72.85}, "sites": [["Sn", "1a", 0, 0, 0], ["H", "2i", 0.0643, 0.287, 0.8661], ["H", "2i", 0.0689, 0.3851, 0.6545], ["H", "2i", 0.1474, 0.7504, 0.4943], ["H", "2i", 0.1542, 0.8665, 0.2731], ["H", "2i", 0.1652, 0.9663, 0.6951], ["H", "2i", 0.1333, 0.3265, 0.4344], ["H", "2i", 0.1768, 0.088, 0.4644], ["H", "2i", 0.1887, 0.4576, 0.0462], ["H", "2i", 0.2399, 0.619, 0.7741], ["H", "2i", 0.3722, 0.1031, 0.8416], ["H", "2i", 0.3841, 0.2146, 0.6171], ["H", "2i", 0.5101, 0.5071, 0.6608], ["H", "2i", 0.4891, 0.5809, 0.1865], ["C", "2i", 0.0696, 0.1106, 0.7215], ["C", "2i", 0.0764, 0.226, 0.5005], ["C", "2i", 0.1475, 0.1402, 0.8435], ["C", "2i", 0.1588, 0.242, 0.6242], ["C", "2i", 0.4594, 0.5446, 0.7555], ["P", "2i", 0.3473, 0.2892, 0.094], ["O", "2i", 0.1869, 0.1488, 0.1113], ["O", "2i", 0.3778, 0.7588, 0.9855], ["O", "2i", 0.377, 0.3349, 0.2269]], "relaxed_in": "r²SCAN+rVV10", "starting_structure": "a measured one from the Crystallography Open Database"}, "values": {"infrared_active_lines": 66, "strongest_line_cm-1": 1166, "its_intensity_km_per_mol": 1474, "total_intensity_km_per_mol": 7484, "highest_polar_longitudinal_frequency_cm-1": 3129, "lines": [{"frequency_cm-1": 46, "symmetry": "Au", "relative_intensity": 0, "raman_active": false, "kinetic_energy": "C 61%, H 18%"}, {"frequency_cm-1": 50, "symmetry": "Ag", "relative_intensity": null, "raman_active": true, "kinetic_energy": "C 58%, O 23%, H 16%"}, {"frequency_cm-1": 55, "symmetry": "Au", "relative_intensity": 0, "raman_active": false, "kinetic_energy": "C 45%, O 22%, H 15%"}, {"frequency_cm-1": 66, "symmetry": "Au", "relative_intensity": 0, "raman_active": false, "kinetic_energy": "C 38%, O 36%"}, {"frequency_cm-1": 70, "symmetry": "Ag", "relative_intensity": null, "raman_active": true, "kinetic_energy": "O 67%, C 18%"}, {"frequency_cm-1": 74, "symmetry": "Ag", "relative_intensity": null, "raman_active": true, "kinetic_energy": "C 50%, O 28%"}, {"frequency_cm-1": 88, "symmetry": "Ag", "relative_intensity": null, "raman_active": true, "kinetic_energy": "O 53%, C 26%"}, {"frequency_cm-1": 101, "symmetry": "Au", "relative_intensity": 0, "raman_active": false, "kinetic_energy": "O 43%, C 37%, H 16%"}, {"frequency_cm-1": 107, "symmetry": "Ag", "relative_intensity": null, "raman_active": true, "kinetic_energy": "C 52%, O 21%, H 19%"}, {"frequency_cm-1": 121, "symmetry": "Ag", "relative_intensity": null, "raman_active": true, "kinetic_energy": "C 46%, O 23%, H 21%"}, {"frequency_cm-1": 124, "symmetry": "Au", "relative_intensity": 2, "raman_active": false, "kinetic_energy": "C 45%, H 25%, O 22%", "motion": "turns CH₄PO₃ groups"}, {"frequency_cm-1": 126, "symmetry": "Ag", "relative_intensity": null, "raman_active": true, "kinetic_energy": "C 51%, H 29%, O 17%"}, {"frequency_cm-1": 134, "symmetry": "Ag", "relative_intensity": null, "raman_active": true, "kinetic_energy": "H 64%, C 34%", "motion": "turns C₄H₉ groups"}, {"frequency_cm-1": 135, "symmetry": "Au", "relative_intensity": 0, "raman_active": false, "kinetic_energy": "H 60%, C 32%", "motion": "turns C₄H₉ groups"}, {"frequency_cm-1": 144, "symmetry": "Au", "relative_intensity": 0, "raman_active": false, "kinetic_energy": "C 47%, H 28%, O 22%"}, {"frequency_cm-1": 149, "symmetry": "Ag", "relative_intensity": null, "raman_active": true, "kinetic_energy": "C 49%, H 28%, O 15%"}, {"frequency_cm-1": 151, "symmetry": "Au", "relative_intensity": 6, "raman_active": false, "kinetic_energy": "O 29%, Sn 25%, H 25%"}, {"frequency_cm-1": 151, "symmetry": "Ag", "relative_intensity": null, "raman_active": true, "kinetic_energy": "O 43%, C 25%, P 24%", "motion": "shifts CH₄PO₃ groups"}, {"frequency_cm-1": 168, "symmetry": "Au", "relative_intensity": 6, "raman_active": false, "kinetic_energy": "O 35%, Sn 28%"}, {"frequency_cm-1": 172, "symmetry": "Au", "relative_intensity": 1, "raman_active": false, "kinetic_energy": "H 74%, C 18%", "motion": "bends CH₄PO₃ groups"}, {"frequency_cm-1": 176, "symmetry": "Au", "relative_intensity": 2, "raman_active": false, "kinetic_energy": "C 35%, O 33%, P 16%"}, {"frequency_cm-1": 176, "symmetry": "Ag", "relative_intensity": null, "raman_active": true, "kinetic_energy": "H 87%", "motion": "bends CH₄PO₃ groups"}, {"frequency_cm-1": 183, "symmetry": "Ag", "relative_intensity": null, "raman_active": true, "kinetic_energy": "C 67%, H 27%"}, {"frequency_cm-1": 191, "symmetry": "Au", "relative_intensity": 3, "raman_active": false, "kinetic_energy": "C 40%, H 26%, Sn 21%"}, {"frequency_cm-1": 207, "symmetry": "Au", "relative_intensity": 9, "raman_active": false, "kinetic_energy": "H 31%, C 31%, Sn 26%"}, {"frequency_cm-1": 214, "symmetry": "Ag", "relative_intensity": null, "raman_active": true, "kinetic_energy": "C 54%, H 28%"}, {"frequency_cm-1": 234, "symmetry": "Ag", "relative_intensity": null, "raman_active": true, "kinetic_energy": "C 63%, H 30%"}, {"frequency_cm-1": 243, "symmetry": "Au", "relative_intensity": 0, "raman_active": false, "kinetic_energy": "O 49%, C 30%, H 16%", "motion": "bends CH₄PO₃ groups"}, {"frequency_cm-1": 245, "symmetry": "Ag", "relative_intensity": null, "raman_active": true, "kinetic_energy": "O 55%, C 28%, H 17%", "motion": "bends CH₄PO₃ groups"}, {"frequency_cm-1": 265, "symmetry": "Au", "relative_intensity": 7, "raman_active": false, "kinetic_energy": "H 30%, O 28%, C 19%"}, {"frequency_cm-1": 266, "symmetry": "Ag", "relative_intensity": null, "raman_active": true, "kinetic_energy": "H 54%, O 29%", "motion": "bends C₄H₉ groups"}, {"frequency_cm-1": 271, "symmetry": "Au", "relative_intensity": 0, "raman_active": false, "kinetic_energy": "H 62%, C 23%", "motion": "bends C₄H₉ groups"}, {"frequency_cm-1": 274, "symmetry": "Ag", "relative_intensity": null, "raman_active": true, "kinetic_energy": "H 43%, O 32%"}, {"frequency_cm-1": 286, "symmetry": "Au", "relative_intensity": 3, "raman_active": false, "kinetic_energy": "C 35%, H 28%, Sn 20%"}, {"frequency_cm-1": 387, "symmetry": "Ag", "relative_intensity": null, "raman_active": true, "kinetic_energy": "C 67%, H 30%", "motion": "bends C₄H₉ groups"}, {"frequency_cm-1": 393, "symmetry": "Au", "relative_intensity": 4, "raman_active": false, "kinetic_energy": "C 66%, H 28%", "motion": "bends C₄H₉ groups"}, {"frequency_cm-1": 426, "symmetry": "Au", "relative_intensity": 10, "raman_active": false, "kinetic_energy": "O 82%", "motion": "bends CH₄PO₃ groups"}, {"frequency_cm-1": 432, "symmetry": "Ag", "relative_intensity": null, "raman_active": true, "kinetic_energy": "O 85%", "motion": "bends CH₄PO₃ groups"}, {"frequency_cm-1": 460, "symmetry": "Au", "relative_intensity": 3, "raman_active": false, "kinetic_energy": "O 64%, P 19%", "motion": "bends CH₄PO₃ groups"}, {"frequency_cm-1": 466, "symmetry": "Ag", "relative_intensity": null, "raman_active": true, "kinetic_energy": "O 65%, P 20%", "motion": "bends CH₄PO₃ groups"}, {"frequency_cm-1": 529, "symmetry": "Au", "relative_intensity": 26, "raman_active": false, "kinetic_energy": "O 52%, P 40%", "motion": "bends CH₄PO₃ groups"}, {"frequency_cm-1": 536, "symmetry": "Ag", "relative_intensity": null, "raman_active": true, "kinetic_energy": "O 55%, P 37%", "motion": "bends CH₄PO₃ groups"}, {"frequency_cm-1": 607, "symmetry": "Ag", "relative_intensity": null, "raman_active": true, "kinetic_energy": "C 76%, H 23%", "motion": "bends C₄H₉ groups"}, {"frequency_cm-1": 645, "symmetry": "Au", "relative_intensity": 3, "raman_active": false, "kinetic_energy": "C 69%, H 22%", "motion": "bends C₄H₉ groups"}, {"frequency_cm-1": 692, "symmetry": "Ag", "relative_intensity": null, "raman_active": true, "kinetic_energy": "H 85%", "motion": "bends C₄H₉ groups"}, {"frequency_cm-1": 700, "symmetry": "Au", "relative_intensity": 8, "raman_active": false, "kinetic_energy": "H 85%", "motion": "bends C₄H₉ groups"}, {"frequency_cm-1": 755, "symmetry": "Ag", "relative_intensity": null, "raman_active": true, "kinetic_energy": "H 90%", "motion": "bends C₄H₉ groups"}, {"frequency_cm-1": 756, "symmetry": "Au", "relative_intensity": 0, "raman_active": false, "kinetic_energy": "H 89%", "motion": "bends C₄H₉ groups"}, {"frequency_cm-1": 799, "symmetry": "Au", "relative_intensity": 16, "raman_active": false, "kinetic_energy": "O 45%, P 28%, C 18%", "motion": "stretches P–O"}, {"frequency_cm-1": 806, "symmetry": "Ag", "relative_intensity": null, "raman_active": true, "kinetic_energy": "O 44%, P 28%, C 18%", "motion": "stretches P–O"}, {"frequency_cm-1": 877, "symmetry": "Au", "relative_intensity": 5, "raman_active": false, "kinetic_energy": "H 80%, C 19%", "motion": "bends C₄H₉ groups"}, {"frequency_cm-1": 877, "symmetry": "Ag", "relative_intensity": null, "raman_active": true, "kinetic_energy": "H 81%, C 19%", "motion": "bends C₄H₉ groups"}, {"frequency_cm-1": 888, "symmetry": "Au", "relative_intensity": 2, "raman_active": false, "kinetic_energy": "H 52%, C 48%", "motion": "bends C₄H₉ groups"}, {"frequency_cm-1": 888, "symmetry": "Ag", "relative_intensity": null, "raman_active": true, "kinetic_energy": "H 52%, C 48%", "motion": "bends C₄H₉ groups"}, {"frequency_cm-1": 985, "symmetry": "Au", "relative_intensity": 15, "raman_active": false, "kinetic_energy": "H 86%", "motion": "bends CH₄PO₃ groups"}, {"frequency_cm-1": 994, "symmetry": "Ag", "relative_intensity": null, "raman_active": true, "kinetic_energy": "H 84%", "motion": "bends CH₄PO₃ groups"}, {"frequency_cm-1": 1020, "symmetry": "Ag", "relative_intensity": null, "raman_active": true, "kinetic_energy": "H 77%", "motion": "bends CH₄PO₃ groups"}, {"frequency_cm-1": 1021, "symmetry": "Au", "relative_intensity": 30, "raman_active": false, "kinetic_energy": "H 67%, C 16%"}, {"frequency_cm-1": 1024, "symmetry": "Ag", "relative_intensity": null, "raman_active": true, "kinetic_energy": "C 57%, H 42%", "motion": "stretches C–C"}, {"frequency_cm-1": 1028, "symmetry": "Au", "relative_intensity": 4, "raman_active": false, "kinetic_energy": "C 49%, H 44%"}, {"frequency_cm-1": 1031, "symmetry": "Ag", "relative_intensity": null, "raman_active": true, "kinetic_energy": "H 71%, C 28%", "motion": "bends C₄H₉ groups"}, {"frequency_cm-1": 1035, "symmetry": "Au", "relative_intensity": 4, "raman_active": false, "kinetic_energy": "H 71%, C 25%", "motion": "bends C₄H₉ groups"}, {"frequency_cm-1": 1059, "symmetry": "Ag", "relative_intensity": null, "raman_active": true, "kinetic_energy": "O 47%, C 28%, H 21%", "motion": "stretches C–O"}, {"frequency_cm-1": 1059, "symmetry": "Au", "relative_intensity": 71, "raman_active": false, "kinetic_energy": "O 45%, H 25%, C 24%", "motion": "stretches C–O"}, {"frequency_cm-1": 1063, "symmetry": "Au", "relative_intensity": 1, "raman_active": false, "kinetic_energy": "C 63%, H 36%", "motion": "stretches C–C antisymmetrically"}, {"frequency_cm-1": 1064, "symmetry": "Ag", "relative_intensity": null, "raman_active": true, "kinetic_energy": "C 64%, H 36%", "motion": "stretches C–C antisymmetrically"}, {"frequency_cm-1": 1073, "symmetry": "Au", "relative_intensity": 50, "raman_active": false, "kinetic_energy": "O 67%, P 19%", "motion": "stretches P–O symmetrically"}, {"frequency_cm-1": 1086, "symmetry": "Ag", "relative_intensity": null, "raman_active": true, "kinetic_energy": "O 69%, P 23%", "motion": "stretches P–O symmetrically"}, {"frequency_cm-1": 1092, "symmetry": "Ag", "relative_intensity": null, "raman_active": true, "kinetic_energy": "C 53%, H 46%"}, {"frequency_cm-1": 1095, "symmetry": "Au", "relative_intensity": 4, "raman_active": false, "kinetic_energy": "C 52%, H 44%"}, {"frequency_cm-1": 1164, "symmetry": "Ag", "relative_intensity": null, "raman_active": true, "kinetic_energy": "O 56%, P 40%", "motion": "stretches P–O antisymmetrically"}, {"frequency_cm-1": 1166, "symmetry": "Au", "relative_intensity": 100, "raman_active": false, "kinetic_energy": "O 45%, P 35%", "motion": "stretches P–O antisymmetrically"}, {"frequency_cm-1": 1178, "symmetry": "Au", "relative_intensity": 9, "raman_active": false, "kinetic_energy": "H 59%, C 28%", "motion": "bends C₄H₉ groups"}, {"frequency_cm-1": 1182, "symmetry": "Ag", "relative_intensity": null, "raman_active": true, "kinetic_energy": "H 74%, C 22%", "motion": "bends CH₄PO₃ groups"}, {"frequency_cm-1": 1182, "symmetry": "Au", "relative_intensity": 0, "raman_active": false, "kinetic_energy": "H 77%, C 18%", "motion": "bends CH₄PO₃ groups"}, {"frequency_cm-1": 1183, "symmetry": "Ag", "relative_intensity": null, "raman_active": true, "kinetic_energy": "H 69%, C 27%", "motion": "bends C₄H₉ groups"}, {"frequency_cm-1": 1204, "symmetry": "Au", "relative_intensity": 4, "raman_active": false, "kinetic_energy": "H 69%, C 18%", "motion": "bends CH₄PO₃ groups"}, {"frequency_cm-1": 1204, "symmetry": "Ag", "relative_intensity": null, "raman_active": true, "kinetic_energy": "H 69%, C 18%", "motion": "bends CH₄PO₃ groups"}, {"frequency_cm-1": 1220, "symmetry": "Ag", "relative_intensity": null, "raman_active": true, "kinetic_energy": "H 62%, C 38%", "motion": "bends C₄H₉ groups"}, {"frequency_cm-1": 1222, "symmetry": "Au", "relative_intensity": 0, "raman_active": false, "kinetic_energy": "H 62%, C 38%", "motion": "bends C₄H₉ groups"}, {"frequency_cm-1": 1298, "symmetry": "Au", "relative_intensity": 0, "raman_active": false, "kinetic_energy": "H 79%, C 21%", "motion": "bends C₄H₉ groups"}, {"frequency_cm-1": 1298, "symmetry": "Ag", "relative_intensity": null, "raman_active": true, "kinetic_energy": "H 79%, C 21%", "motion": "bends C₄H₉ groups"}, {"frequency_cm-1": 1304, "symmetry": "Ag", "relative_intensity": null, "raman_active": true, "kinetic_energy": "H 75%, C 25%", "motion": "bends C₄H₉ groups"}, {"frequency_cm-1": 1306, "symmetry": "Au", "relative_intensity": 0, "raman_active": false, "kinetic_energy": "H 76%, C 24%", "motion": "bends C₄H₉ groups"}, {"frequency_cm-1": 1325, "symmetry": "Ag", "relative_intensity": null, "raman_active": true, "kinetic_energy": "H 94%", "motion": "bends C₄H₉ groups"}, {"frequency_cm-1": 1325, "symmetry": "Au", "relative_intensity": 0, "raman_active": false, "kinetic_energy": "H 94%", "motion": "bends C₄H₉ groups"}, {"frequency_cm-1": 1364, "symmetry": "Ag", "relative_intensity": null, "raman_active": true, "kinetic_energy": "H 65%, C 35%", "motion": "bends C₄H₉ groups"}, {"frequency_cm-1": 1364, "symmetry": "Au", "relative_intensity": 0, "raman_active": false, "kinetic_energy": "H 65%, C 35%", "motion": "bends C₄H₉ groups"}, {"frequency_cm-1": 1390, "symmetry": "Au", "relative_intensity": 0, "raman_active": false, "kinetic_energy": "H 80%, C 20%", "motion": "bends C₄H₉ groups"}, {"frequency_cm-1": 1393, "symmetry": "Ag", "relative_intensity": null, "raman_active": true, "kinetic_energy": "H 80%, C 20%", "motion": "bends C₄H₉ groups"}, {"frequency_cm-1": 1441, "symmetry": "Ag", "relative_intensity": null, "raman_active": true, "kinetic_energy": "H 92%", "motion": "bends C₄H₉ groups"}, {"frequency_cm-1": 1442, "symmetry": "Au", "relative_intensity": 0, "raman_active": false, "kinetic_energy": "H 92%", "motion": "bends C₄H₉ groups"}, {"frequency_cm-1": 1453, "symmetry": "Au", "relative_intensity": 0, "raman_active": false, "kinetic_energy": "H 94%", "motion": "bends C₄H₉ groups"}, {"frequency_cm-1": 1459, "symmetry": "Ag", "relative_intensity": null, "raman_active": true, "kinetic_energy": "H 92%", "motion": "bends C₄H₉ groups"}, {"frequency_cm-1": 1466, "symmetry": "Au", "relative_intensity": 1, "raman_active": false, "kinetic_energy": "H 91%"}, {"frequency_cm-1": 1467, "symmetry": "Ag", "relative_intensity": null, "raman_active": true, "kinetic_energy": "H 90%", "motion": "bends CH₄PO₃ groups"}, {"frequency_cm-1": 1473, "symmetry": "Au", "relative_intensity": 1, "raman_active": false, "kinetic_energy": "H 93%", "motion": "bends C₄H₉ groups"}, {"frequency_cm-1": 1477, "symmetry": "Ag", "relative_intensity": null, "raman_active": true, "kinetic_energy": "H 97%", "motion": "bends C₄H₉ groups"}, {"frequency_cm-1": 1481, "symmetry": "Ag", "relative_intensity": null, "raman_active": true, "kinetic_energy": "H 94%", "motion": "bends C₄H₉ groups"}, {"frequency_cm-1": 1481, "symmetry": "Au", "relative_intensity": 0, "raman_active": false, "kinetic_energy": "H 96%", "motion": "bends C₄H₉ groups"}, {"frequency_cm-1": 1484, "symmetry": "Au", "relative_intensity": 3, "raman_active": false, "kinetic_energy": "H 96%", "motion": "bends CH₄PO₃ groups"}, {"frequency_cm-1": 1484, "symmetry": "Ag", "relative_intensity": null, "raman_active": true, "kinetic_energy": "H 96%", "motion": "bends CH₄PO₃ groups"}, {"frequency_cm-1": 1493, "symmetry": "Au", "relative_intensity": 3, "raman_active": false, "kinetic_energy": "H 93%", "motion": "bends C₄H₉ groups"}, {"frequency_cm-1": 1495, "symmetry": "Ag", "relative_intensity": null, "raman_active": true, "kinetic_energy": "H 96%", "motion": "bends CH₄PO₃ groups"}, {"frequency_cm-1": 1497, "symmetry": "Au", "relative_intensity": 2, "raman_active": false, "kinetic_energy": "H 95%", "motion": "bends CH₄PO₃ groups"}, {"frequency_cm-1": 1501, "symmetry": "Ag", "relative_intensity": null, "raman_active": true, "kinetic_energy": "H 93%", "motion": "bends C₄H₉ groups"}, {"frequency_cm-1": 2471, "symmetry": "Au", "relative_intensity": 19, "raman_active": false, "kinetic_energy": "H 97%", "motion": "stretches P–H"}, {"frequency_cm-1": 2479, "symmetry": "Ag", "relative_intensity": null, "raman_active": true, "kinetic_energy": "H 97%", "motion": "stretches P–H"}, {"frequency_cm-1": 2980, "symmetry": "Ag", "relative_intensity": null, "raman_active": true, "kinetic_energy": "H 95%", "motion": "stretches C–H symmetrically"}, {"frequency_cm-1": 2981, "symmetry": "Au", "relative_intensity": 5, "raman_active": false, "kinetic_energy": "H 95%", "motion": "stretches C–H symmetrically"}, {"frequency_cm-1": 3002, "symmetry": "Au", "relative_intensity": 1, "raman_active": false, "kinetic_energy": "H 95%", "motion": "stretches C–H symmetrically"}, {"frequency_cm-1": 3002, "symmetry": "Ag", "relative_intensity": null, "raman_active": true, "kinetic_energy": "H 95%", "motion": "stretches C–H symmetrically"}, {"frequency_cm-1": 3005, "symmetry": "Ag", "relative_intensity": null, "raman_active": true, "kinetic_energy": "H 95%", "motion": "stretches C–H"}, {"frequency_cm-1": 3006, "symmetry": "Au", "relative_intensity": 13, "raman_active": false, "kinetic_energy": "H 96%", "motion": "stretches C–H"}, {"frequency_cm-1": 3014, "symmetry": "Au", "relative_intensity": 2, "raman_active": false, "kinetic_energy": "H 92%", "motion": "stretches C–H antisymmetrically"}, {"frequency_cm-1": 3014, "symmetry": "Ag", "relative_intensity": null, "raman_active": true, "kinetic_energy": "H 92%", "motion": "stretches C–H antisymmetrically"}, {"frequency_cm-1": 3017, "symmetry": "Au", "relative_intensity": 16, "raman_active": false, "kinetic_energy": "H 95%", "motion": "stretches C–H symmetrically"}, {"frequency_cm-1": 3017, "symmetry": "Ag", "relative_intensity": null, "raman_active": true, "kinetic_energy": "H 95%", "motion": "stretches C–H symmetrically"}, {"frequency_cm-1": 3019, "symmetry": "Ag", "relative_intensity": null, "raman_active": true, "kinetic_energy": "H 97%", "motion": "stretches C–H symmetrically"}, {"frequency_cm-1": 3019, "symmetry": "Au", "relative_intensity": 0, "raman_active": false, "kinetic_energy": "H 97%", "motion": "stretches C–H symmetrically"}, {"frequency_cm-1": 3045, "symmetry": "Ag", "relative_intensity": null, "raman_active": true, "kinetic_energy": "H 91%", "motion": "stretches C–H antisymmetrically"}, {"frequency_cm-1": 3046, "symmetry": "Au", "relative_intensity": 6, "raman_active": false, "kinetic_energy": "H 91%", "motion": "stretches C–H antisymmetrically"}, {"frequency_cm-1": 3077, "symmetry": "Au", "relative_intensity": 6, "raman_active": false, "kinetic_energy": "H 91%", "motion": "stretches C–H antisymmetrically"}, {"frequency_cm-1": 3077, "symmetry": "Ag", "relative_intensity": null, "raman_active": true, "kinetic_energy": "H 91%", "motion": "stretches C–H antisymmetrically"}, {"frequency_cm-1": 3080, "symmetry": "Au", "relative_intensity": 8, "raman_active": false, "kinetic_energy": "H 91%", "motion": "stretches C–H antisymmetrically"}, {"frequency_cm-1": 3080, "symmetry": "Ag", "relative_intensity": null, "raman_active": true, "kinetic_energy": "H 91%", "motion": "stretches C–H antisymmetrically"}, {"frequency_cm-1": 3107, "symmetry": "Au", "relative_intensity": 0, "raman_active": false, "kinetic_energy": "H 90%", "motion": "stretches C–H antisymmetrically"}, {"frequency_cm-1": 3107, "symmetry": "Ag", "relative_intensity": null, "raman_active": true, "kinetic_energy": "H 90%", "motion": "stretches C–H antisymmetrically"}, {"frequency_cm-1": 3112, "symmetry": "Au", "relative_intensity": 5, "raman_active": false, "kinetic_energy": "H 91%", "motion": "stretches C–H antisymmetrically"}, {"frequency_cm-1": 3115, "symmetry": "Ag", "relative_intensity": null, "raman_active": true, "kinetic_energy": "H 91%", "motion": "stretches C–H antisymmetrically"}, {"frequency_cm-1": 3128, "symmetry": "Ag", "relative_intensity": null, "raman_active": true, "kinetic_energy": "H 90%", "motion": "stretches C–H antisymmetrically"}, {"frequency_cm-1": 3129, "symmetry": "Au", "relative_intensity": 2, "raman_active": false, "kinetic_energy": "H 90%", "motion": "stretches C–H antisymmetrically"}]}, "ground_state": {"method": "r²SCAN+rVV10", "program": "dft", "energy_above_hull_meV_per_atom": 101, "magnetic_order": "none"}, "notes_on_the_results": {"notes": ["The Born charges, as means over directions and each element's atoms, are 3.50 for Sn, −0.04 for H, 0.12 for C, 2.86 for P and −1.56 for O. A line's dipole needn't follow from the mean Born charges, since their principal values run from 2.09 to 4.34 for Sn, from −0.38 to 1.19 for C, from 1.94 to 3.66 for P and from −3.02 to −0.73 for O.", "The lowest vibration at Γ, at 46 cm⁻¹, is too near zero to tell whether the crystal would distort."]}, "run_times": {"this_property": ["r²SCAN+rVV10 finite-difference Γ-point phonons with their ground state (45 atoms, 24 k-points): 12 min on 16 vCPUs (Intel Xeon).", "r²SCAN DFPT permittivity and Born charges with their ground state (45 atoms, 24 k-points, further k-points of its own for the field's response): 17 s on 16 vCPUs (Intel Xeon).", "Together these used 3.3 vCPU-hours."]}}